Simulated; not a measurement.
{"formula": "Na3Pt10Si5", "space_group": "R32", "property": "orbital make-up of the electronic states", "method": {"name": "r²SCAN, with Löwdin's projections of the states", "program": "our DFT code", "known_error": "In our tests on 61 crystals, our DFT code and VASP agreed within 0.05 eV on a centre and 1 point on a share nine times in ten, but another choice of orbitals often changes a share by 10 to 60% of itself, and typically moves a centre by 0.1 eV, or by 0.3 for an early metal's d and 0.7 for a metal's p."}, "notes": ["Our DFT code projects the states on free atoms' orbitals, made orthogonal by Löwdin's method, and our own script averages over energy, so counts and shares are approximate.", "A shell's centre is the mean energy of the middle 80% of its filled states, over all its element's atoms, and its marks are the means around their 10% and 90% points. Its count includes its share of the bonds, so a formally empty shell has one too.", "Energies are from the Fermi level, and states are counted down to −12 eV, or −17 for Si 3p. A shell may have gaps between its marks, so its centre is a mean and needn't be a level. Weight in a distant band can pull a mark far out, and the centre too.", "Densities of states are of both spins, and are converged to about 5%, except beside narrow peaks and in dips. Those at the Fermi level are averaged over about 0.1 eV, so beside a steep edge they take in its tail.", "The rest of the states lies in shells that aren't named, such as most elements' outer s, or in no orbital, as between the atoms. Most metals' empty p shells aren't projected on, so their neighbours' counts and shares take in part of that weight.", "These states are calculated without spin–orbit coupling, which would split Pt 5d."], "structure": {"cell": {"a": 10.181, "c": 10.186}, "sites": [["Na", "9d", 0.6403, 0, 0], ["Pt", "3a", 0, 0, 0], ["Pt", "9e", 0.2017, 0, 0.5], ["Pt", "18f", 0.0318, 0.185, 0.7766], ["Si", "6c", 0, 0, 0.3792], ["Si", "9d", 0.2472, 0, 0]], "relaxed_in": "r²SCAN", "starting_structure": "a calculated one from the Open Quantum Materials Database"}, "values": {"filled_shells": {"Pt 5d": {"electrons_per_atom": 9.1, "centre_eV": -3.5, "lower_mark_eV": -6.0, "upper_mark_eV": -1.5}, "Si 3p": {"electrons_per_atom": 2.9, "centre_eV": -4.63, "lower_mark_eV": -7.6, "upper_mark_eV": -0.8}}, "states_at_the_fermi_level_per_eV_per_atom": 0.35, "mean_states_per_eV_per_atom_in_ranges_from_the_fermi_level": {"−1.5 to 0 eV": 0.47, "−0.3 to 0 eV": 0.45, "0 to 0.3 eV": 0.2, "0 to 1.5 eV": 0.19}, "shares_at_the_fermi_level_percent": {"Pt 5d": 52, "Si 3p": 28, "the rest": 20}, "states_at_the_fermi_level_per_eV_per_atom_of_its_element": {"Pt 5d": 0.33, "Si 3p": 0.36}}, "ground_state": {"method": "r²SCAN", "program": "our DFT code", "energy_above_hull_meV_per_atom": 0, "magnetic_order": "none"}, "notes_on_the_results": {"notes": ["Within 1.5 eV of the Fermi level the density of states, per eV and atom and averaged over about 0.1 eV, is highest (0.66) at the lower end of that range. Within 1.5 eV of the Fermi level it is lowest (0.078) at +0.95 eV."]}, "run_times": {"this_property": ["Our DFT code, r²SCAN single point with density of states (18 atoms, 6×6×6 k-mesh, 10×10×10 k-mesh for the density of states): 61 s on 16 vCPUs (AMD EPYC)."]}}